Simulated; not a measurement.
{"formula": "K2NaYF6", "space_group": "Fm-3m", "property": "Seebeck coefficient against doping and temperature", "of": {"carriers": "holes"}, "method": {"name": "Boltzmann equation at a constant relaxation time, on r²SCAN's bands with spin–orbit coupling", "program": "The DFT code and BoltzTraP2 26.3.1", "known_error": "In our only tests with gaps over 1 eV in r²SCAN, on three oxides and TiCoSb, whose gaps reach 2.2 eV, it fell short of all 14 measured coefficients, typically by a third."}, "notes": ["BoltzTraP2 interpolated the bands from 36 k-points that symmetry leaves distinct, and misses further points near the edges by about 3 meV.", "Each mass is that of one parabolic band with as many holes and the same conductivity or Seebeck coefficient.", "While one sign of carrier conducts, the coefficient depends on how the relaxation time changes with energy, and not on its length. The second set of values has scattering in proportion to the density of states, which in doped crystals missed measurements by more, nearly always falling short, and sometimes had the wrong sign.", "Doping only moves the Fermi level in the static crystal's bands, which is crude at 10²¹ per cm³. Phonon drag and polarons are left out, and whether the crystal can be so doped or so heated isn't calculated.", "The remaining notes are on the crystal's structure and ground state.", "The gap of a halide in r²SCAN is typically 25 to 35% too narrow, by our tests."], "caution": "Some of these results are doubtful; see the notes after them.", "structure": {"cell": {"a": 8.727}, "sites": [["K", "8c", 0.25, 0.25, 0.25], ["Na", "4a", 0, 0, 0], ["Y", "4b", 0.5, 0.5, 0.5], ["F", "24e", 0.2536, 0, 0]], "relaxed_in": "r²SCAN", "starting_structure": "a calculated one from the Materials Project"}, "values": {"net_doping_per_cm3": [1e+18, 1e+19, 1e+20, 1e+21], "seebeck_coefficient_microvolt_per_K": {"300 K": [832, 634, 435, 235], "600 K": [875, 676, 478, 278], "900 K": [907, 709, 510, 312]}, "seebeck_coefficient_with_scattering_by_density_of_states_microvolt_per_K": {"300 K": [810, 612, 414, 219], "600 K": [854, 656, 457, 257], "900 K": [886, 687, 489, 290]}, "conductivity_over_relaxation_time_1e18_per_ohm_m_s": {"300 K": [0.0052, 0.052, 0.52, 5.2], "600 K": [0.004, 0.04, 0.4, 3.9], "900 K": [0.003, 0.03, 0.3, 2.9]}, "fermi_level_below_the_valence_band_top_eV": {"300 K": [-0.19, -0.13, -0.07, -0.01], "600 K": [-0.43, -0.31, -0.19, -0.07], "900 K": [-0.69, -0.51, -0.33, -0.15]}, "conductivity_mass_in_electron_masses": {"300 K": [5.4, 5.4, 5.4, 5.4], "600 K": [7.0, 7.0, 7.0, 7.2], "900 K": [9.5, 9.5, 9.6, 9.8]}, "seebeck_mass_in_electron_masses": {"300 K": [14, 14, 14, 13], "600 K": [9.6, 9.6, 9.5, 9.2], "900 K": [8.2, 8.2, 8.2, 8.0]}, "highest_power_factor_over_relaxation_time_1e10_W_per_m_K2_s": {"300 K": 29, "600 K": 30, "900 K": 28}, "doping_at_that_power_factor_per_cm3": {"300 K": 1e+21, "600 K": 1e+21, "900 K": 1e+21}, "seebeck_coefficient_at_that_power_factor_microvolt_per_K": {"300 K": 235, "600 K": 278, "900 K": 312}, "gap_of_these_bands_eV": 7.33}, "ground_state": {"method": "r²SCAN", "program": "dft", "energy_above_hull_meV_per_atom": 50, "magnetic_order": "none"}, "notes_on_the_results": {"notes": ["The holes are so heavy that they may hop rather than move in bands, which the calculation assumes.", "The bands have a gap of 7.33 eV, against a gap of 7.34 eV without spin–orbit coupling.", "Within 0.3 eV of their top, the valence bands have maxima at Γ (one valley, shared by 2 bands), at Γ (one valley, 0.03 eV lower), at Γ (one valley, shared by 2 bands, 0.15 eV lower), at Γ (one valley, 0.23 eV lower) and further off at other points. Valleys with a barrier of under 15 meV between them count as one.", "The highest power factor is sought among the dopings of 10¹⁷ to 10²¹ per cm³ that give the coefficient the carriers' own sign, and leave the Fermi level within 0.5 eV of the gap. At 300, 600 and 900 K it is still rising at one of those limits."]}, "run_times": {"this_property": ["r²SCAN+SOC single point with band energies, 2 runs (10 atoms, 4×4×4 k-mesh): 15 s (bands at 10 k-points) and 17 s (bands at 16 k-points) on 4 vCPUs (Intel Xeon).", "r²SCAN+SOC single point with band energies (10 atoms, 4×4×4 k-mesh, bands at 38 k-points): 12 s on 16 vCPUs (Intel Xeon).", "BoltzTraP2, band interpolation and Boltzmann transport (10 atoms, 16 bands, 36 irreducible k-points): 9 s on 4 vCPUs (Intel Xeon).", "BoltzTraP2, band interpolation and search for valleys (10 atoms, 16 bands, 36 irreducible k-points): 3 s on 4 vCPUs (Intel Xeon).", "Together these used 6.1 vCPU-minutes."]}}